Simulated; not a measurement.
{"formula": "Pb2NiWO6", "space_group": "Fm-3m", "property": "magnetic ordering temperature, exchange couplings and magnons", "method": {"name": "r²SCAN+U (U = 2.4 eV on Ni and 3 eV on W) fit to collinear orders' energies, with a classical Monte Carlo", "program": "The DFT code and UppASD 6.0.2", "known_error": "On oxides and fluorides with a U it was mostly too low, and came within a quarter of the measured ordering temperature for 7 of 9 in our first test but only 1 of 11 in a second, where it gave 0.1 to 2 times the measured one, and it was far too high for a ferromagnetic iodide."}, "notes": ["The couplings are from the energies of collinear orders, with the relaxed crystal held. 10 runs were made, in cells of up to 40 atoms. The k-meshes have 16 to 36 points.", "The magnons are from linear spin-wave theory without anisotropy.", "The Curie–Weiss temperature is much rougher than an ordering temperature, and can have the wrong sign where couplings compete.", "A coupling's neighbours are the number of such pairs that an atom of its first site has, on average.", "With the same couplings, quantum spins S would have mean-field and Curie–Weiss temperatures (S + 1)/S times as large as these classical ones.", "With a U the couplings and magnons may still be too strong. Classical spins order too low, which can hide that in the temperature.", "The values leave out spin–orbit coupling.", "The remaining notes are on the crystal's structure and ground state.", "In our tests on oxides of divalent Mn or Ni, the gap in r²SCAN with a U was mostly too narrow, by up to 1.8 eV.", "With spin–orbit coupling a gap in r²SCAN+U is usually too narrow, so it needn't be nearer the real one than the gap without.", "r²SCAN+U can choose the wrong magnetic order, or give one to a crystal that really has none."], "structure": {"cell": {"a": 7.954}, "sites": [["Pb", "8c", 0.25, 0.25, 0.25], ["Ni", "4a", 0, 0, 0], ["W", "4b", 0.5, 0.5, 0.5], ["O", "24e", 0.2587, 0, 0]], "relaxed_in": "r²SCAN+U (U = 2.4 eV on Ni and 3 eV on W)", "starting_structure": "a calculated one from the Materials Cloud three-dimensional crystals database, as copied in the data set Massive Atomic Diversity"}, "values": {"neel_temperature_K": 36, "mean_field_temperature_K": 49, "curie_weiss_temperature_K": -54, "model_keeps_the_order": true, "magnon_bandwidth_meV": 13, "fastest_magnon_speed_km_per_s": 9.2, "mean_spins_with_what_they_induce_μB": {"Ni": 2.0}, "chief_couplings": [{"pair": "Ni–Ni", "distance_Å": 5.62, "neighbours": 12, "spins": "half opposed", "J_meV": -0.11}, {"pair": "Ni–Ni", "distance_Å": 7.95, "neighbours": 6, "spins": "opposed", "J_meV": -2.1}]}, "measured": ["Measured on Pb2NiWO6 (perovskite): Néel temperature 56 K."], "ground_state": {"method": "r²SCAN+U", "program": "dft", "energy_above_hull_meV_per_atom": 39, "magnetic_order": "antiferromagnetic"}, "notes_on_the_results": {"notes": ["They are fitted to E = −Σ J e·e over pairs of unit vectors, so a positive J favours parallel spins. There are 2 couplings, out to 8.0 Å, which take in those of longer bonds. The fit misses the energies by 0.04 meV per spin, where those energies span 13 meV per spin.", "All of one atom's couplings add up to: Ni +12.6 meV. In such a sum each counts as positive where it favours this order. In the model, parallel spins lie 13 meV per spin above this order, with the structure held.", "In the model this order is stable against every small turn, so no spiral, canting or other order lies lower."]}, "run_times": {"this_property": ["r²SCAN+U single point, 8 runs (spin-polarised): from 12 s (20 atoms, 32 k-points) to 54 s (40 atoms, 16 k-points) on 4 vCPUs (AMD EPYC), summing to 3.3 min.", "r²SCAN+U single point, 2 runs (40 atoms, 16 k-points, spin-polarised): 11 to 16 s each on 16 vCPUs (AMD EPYC).", "UppASD, classical Heisenberg Monte Carlo temperature scan with the model's ground state and spin waves (2 spins and 18 couplings per cell, supercells of some thousands of spins): 23 s on 16 vCPUs (AMD EPYC).", "Together these used 26 vCPU-minutes."]}}